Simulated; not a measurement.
{"formula": "BaAl4O7", "space_group": "C2/c", "property": "large polarons", "method": {"name": "r²SCAN, by Fröhlich's model and Feynman's solution of it, from the band masses, the Born charges and the vibrations at Γ", "program": "dft", "known_error": "In our tests on six simple semiconductors and halides, the electrons' coupling lay within 20% of the value that follows from measurements in five (listed by Devreese, arXiv:cond-mat/0004497) and was half of it in CuCl (whose measured phonon we took from memory), and holes, edges of d or f bands and compounds of Pb, Bi or Po weren't tested."}, "notes": ["Masses are in electron masses, at the polar phonons' energy from each band edge, and α is the Fröhlich coupling. The model leaves out short-range forces, which can trap a carrier whatever its α.", "Here k is in the reciprocal vectors of the cell that is given.", "The remaining notes are on the crystal's structure and ground state.", "The gap in r²SCAN is typically 20 to 30% too narrow, by our tests."], "values": {"electron_frohlich_coupling": 2.57, "electron_polaron_binding_meV": 149, "electron_polaron_mass_m_e": 0.74, "hole_frohlich_coupling": 10.4, "hole_polaron_binding_meV": null, "hole_polaron_mass_m_e": null, "mean_longitudinal_polar_phonon_meV": 56}, "structure": {"cell": {"a": 13.201, "b": 9.247, "c": 5.614, "beta": 104.46}, "sites": [["Ba", "4e", 0, 0.1977, 0.25], ["Al", "8f", 0.1239, 0.4351, 0.7849], ["Al", "8f", 0.1736, 0.085, 0.7943], ["O", "4e", 0, 0.4934, 0.25], ["O", "8f", 0.1246, 0.0287, 0.0413], ["O", "8f", 0.1336, 0.2582, 0.6976], ["O", "8f", 0.1878, 0.4488, 0.1092]], "relaxed_in": "r²SCAN", "starting_structure": "a guess, made by putting other elements into another crystal's structure, and relaxing or resizing it with learned potentials"}, "ground_state": {"method": "r²SCAN", "program": "dft", "energy_above_hull_meV_per_atom": 17, "magnetic_order": "none"}, "notes_on_the_results": {"notes": ["ε∞ is 2.72 and ε₀ is 7.46, and 1/ε∞ − 1/ε₀, as a mean over directions, is 0.232. The longitudinal polar modes that screen most lie between 19 and 123 meV. One mean stands for them only roughly.", "Electrons, at Γ: the conductivity mass is 0.44, and α uses ⟨√m⟩² = 0.43. Summed over the polar modes, α is 2.57, and with a mean phonon of 56 meV the length √(ħ/2mω) is 12.5 Å. The polaron is bound by 149 meV, and its mass is 0.74.", "Holes, at the zone-boundary point k = (1, 0, 0): the conductivity mass is 2.0, and α uses ⟨√m⟩² = 7.7. Summed over the polar modes, α is 10.36, and with a mean phonon of 57 meV the length √(ħ/2mω) is 2.9 Å. The polaron is bound by 816 meV, and its mass is 2000. With the band's anisotropy, the coupling adds to the polaron's mass, to first order, as α = 22.36 would in a round band. By direction and band, the masses run from about 0.65 to 210 or more, so one mass stands for them only roughly. The polaron's binding and mass count as no value, since so strongly coupled a carrier may well trap itself and hop, which a large polaron's model doesn't describe. Many carriers would lie further from the edge than the band was followed, so the conductivity mass and the polaron's mass are rough.", "Each band within 0.12 eV of an edge is calculated out to 0.4 Å⁻¹ from it, and interpolated smoothly between the calculated directions. The conductivity mass is from the carriers' mean squared speed in those bands, by Boltzmann's weights. Their kT is set to two fifths of the phonons' energy, so that a parabolic band's current would be carried at that energy.", "For the coupling and the range of masses, a band is taken as a parabola in each direction, which understates α and the polaron's mass where it flattens further out. Where it doesn't reach the phonons' energy, the parabola is fitted where it comes nearest to that, and is rough. In the coupling, a split-off band counts by its Boltzmann factor at 300 K, or is left out if it's over 0.04 eV away and flat in some direction. A polaron's mass is the conductivity mass times the factor that Feynman's whole solution gives for the ellipsoid that best fits its band."]}, "run_times": {"this_property": ["r²SCAN DFPT Γ-point phonons, permittivity and Born charges with their ground state (24 atoms, 32 k-points, further k-points of its own for the field's response): 46 s on 16 vCPUs (AMD EPYC).", "r²SCAN single point with band energies, 4 runs (24 atoms, 32 k-points): from 7 s (bands at 30 k-points) to 15 s (bands at 105 k-points) on 16 vCPUs (AMD EPYC), summing to 43 s.", "r²SCAN single point with band energies, 6 runs (24 atoms, 32 k-points): from 12 s (bands at 8 k-points) to 2.3 min (bands at 169 k-points) on 4 vCPUs, summing to 4.3 min.", "Together these used 41 vCPU-minutes."]}}